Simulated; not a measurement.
{"formula": "ScTaCo2Sb2", "space_group": "Pmn2_1", "property": "piezoelectric response", "method": {"name": "r²SCAN, from the Berry phases and stresses of strained cells, the Born charges and the vibrations at Γ, at 0 K", "program": "dft", "known_error": "In our tests of r²SCAN on three crystals like wurtzite, d₃₃ was 2 to 20% from the measured one, and a soft crystal's coefficients, or those whose electrons' and atoms' parts largely cancel, can be much further off."}, "notes": ["The coefficients are the independent ones of one domain, in Voigt's notation, with x along a and y in the plane of a and b. e is for a held strain, and d for a free crystal. Both change sign in the inverted crystal.", "The values leave out spin–orbit coupling.", "The remaining notes are on the crystal's structure and ground state.", "r²SCAN puts the magnetic metals Cr, Fe and Co too low in energy beside many of their compounds, so one that has been made can seem unstable, most of all where that element is among its competing phases."], "caution": "The crystal's structure or ground state is in some doubt; see the notes after the results.", "values": {"largest_longitudinal_e_C_per_m2": 0.65, "largest_longitudinal_d_pC_per_N": 3.9, "largest_shear_d_pC_per_N": 6.9, "size_of_hydrostatic_d_pC_per_N": 0.6, "largest_longitudinal_g_mV_m_per_N": 17.1, "largest_thickness_coupling_k2_percent": 0.7, "largest_shear_thickness_coupling_k2_percent": 1.6, "largest_clamped_film_e31f_C_per_m2": 0.58, "largest_harvesting_figure_GPa": 1.5, "e_C_per_m2": {"e15": 0.54, "e24": -0.36, "e31": 0.56, "e32": -0.36, "e33": 0.1}, "d_pC_per_N": {"d15": 6.9, "d24": -4.5, "d31": 3.1, "d32": -2.8, "d33": 0.2}, "elastic_constants_GPa": {"C11": 263, "C12": 102, "C13": 77.3, "C22": 254, "C23": 76.6, "C33": 287, "C44": 79.6, "C55": 78.8, "C66": 103}}, "structure": {"cell": {"a": 4.22, "b": 8.455, "c": 5.975}, "sites": [["Sc", "2a", 0, 0.1231, 0], ["Ta", "2a", 0, 0.6246, 0.0157], ["Co", "2a", 0, 0.3862, 0.2725], ["Co", "2a", 0, 0.8601, 0.2434], ["Sb", "2a", 0, 0.1241, 0.4999], ["Sb", "2a", 0, 0.6277, 0.5176]], "relaxed_in": "r²SCAN", "starting_structure": "a calculated one from the Open Quantum Materials Database"}, "ground_state": {"method": "r²SCAN", "program": "dft", "energy_above_hull_meV_per_atom": 10, "magnetic_order": "none"}, "notes_on_the_results": {"notes": ["The longitudinal e is largest in size along (x, y, z) = (0.80, 0.00, 0.59), at +0.65 C/m². Of that, +0.17 comes from the electrons with the atoms held, and +0.48 from the atoms' shifts, to which the vibration at 238 cm⁻¹ (65% Co and 24% Sb, by kinetic energy) gives +0.36.", "A plate's most nearly longitudinal thickness vibration has a coupling k² of up to 0.7%, with the plate's normal along (x, y, z) = (0.80, 0.00, 0.59). Along it, the static permittivity with the cell held is 25.4, and the stiffness against stretching is 253 GPa. A shear thickness vibration's k² is up to 1.6%, with the normal along a. Its motion is along (x, y, z) = (0.00, 0.00, 1.00), with an e of 0.54 C/m² in size and a stiffness at zero field of 78.8 GPa. The static permittivity along that normal is 25.3.", "In a film that its substrate holds in the plane, the transverse coefficient e₃₁,f, which is the charge on its faces for a stretch in the plane, is up to 0.58 C/m² in size, with the film's normal along (x, y, z) = (0.00, 0.51, 0.86). With that normal, e₃₁,f is +0.58 C/m² for a stretch along (x, y, z) = (1.00, 0.00, 0.00), against +0.02 for one across that. Of the +0.58, +0.16 comes from the electrons with the atoms held, and +0.42 from the atoms' shifts, to which the vibration at 235 cm⁻¹ (69% Co and 24% Sb, by kinetic energy) gives +0.24. The harvesting figure e₃₁,f²/ε is up to 1.5 GPa, with the normal along (x, y, z) = (0.00, 0.50, 0.86), where the film's relative permittivity is 25.6.", "In size, the largest longitudinal d is 3.9 pC/N, along (x, y, z) = (0.81, 0.00, 0.58). The largest voltage coefficient g of a plate with electrodes on its faces, which is d over the free crystal's permittivity, both along its normal, is 17.1 mV m/N, along (x, y, z) = (0.81, 0.00, 0.58). The largest shear coefficient of any cut is 6.9 pC/N in size, with the field along a, and the shear in a plane that contains the field. The hydrostatic coefficient, which is the polarisation that an equal pressure on all sides gives, is 0.6 pC/N in size. For a field along the polar axis, in whichever sense gives the larger result, the least of the three principal strain coefficients is −2.8 pC/N.", "The remaining notes are on the crystal's structure and ground state.", "The crystal lies 10 meV per atom above another structure of this formula, one from our own calculations in space group I-42d.", "Without spin–orbit coupling, a narrow gap in r²SCAN of a compound of Sb, Te, Hg or Tl can be too wide as well as too narrow."]}, "run_times": {"this_property": ["r²SCAN DFPT Γ-point phonons, permittivity and Born charges with their ground state (12 atoms, 108 k-points, further k-points of its own for the field's response): 86 s on 16 vCPUs (AMD EPYC).", "r²SCAN single point with Berry-phase polarisation, 7 runs (12 atoms, 192 k-points): 67 s to 1.9 min each on 4 vCPUs (Intel Xeon), summing to 10 min.", "Together these used 64 vCPU-minutes."]}}